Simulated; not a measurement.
{"formula": "YRh6As4", "space_group": "P-6m2", "property": "relaxed structure and formation energy", "method": {"name": "r²SCAN", "program": "dft", "known_error": "On compounds other than oxides and halides in our tests, it missed measured formation enthalpies by 0.06 eV per atom and volumes by 1.6% on average. Its competing phases and elements may have used any of our builds. Put on one zero, their energies agreed within 0.13 meV per atom in nine of ten, but about one magnetic run in fifty ended in another state."}, "notes": ["A learned potential took the relaxation's first steps, and DFT finished it. No distortion of lower symmetry was looked for, except any that an order of spins or orbitals brings, so the crystal may be unstable against one.", "The hull is built from a list of measured and predicted phases of these elements, in the same method. Most of those were relaxed by a learned potential and then loosely by DFT, which in a few left the potential's cell as it was.", "In our tests the cohesive energies of 22 transition metals missed by 0.4 eV per atom on average, and a compound carries its elements' errors in proportion.", "The states at the Fermi level are averaged over about 0.1 eV.", "A label such as Rh1 counts that element's sites, in the structure's order.", "The formation energy is relative to hcp Y (ferromagnetic in r²SCAN, unlike the real metal; the moments lower that metal by about 40 meV per Y atom), fcc Rh and black As (not its usual form).", "Our list of phases has no other structure of this formula, so none was compared."], "structure": {"cell": {"a": 7.199, "c": 3.809}, "sites": [["Y", "1a", 0, 0, 0], ["Rh", "3j", 0.5333, 0.4667, 0], ["Rh", "3k", 0.197, 0.803, 0.5], ["As", "1c", "1/3", "2/3", 0], ["As", "3k", 0.8108, 0.1892, 0.5]], "relaxed_in": "r²SCAN", "before_relaxation": {"source": "a calculated one, made by putting other elements into a structure from the Materials Project or the Crystallography Open Database and relaxing it with the learned potential PET-OMat", "space_group": "P-6m2", "cell": {"a": 7.236, "c": 3.848}, "sites": [["Y", "1a", 0, 0, 0], ["Rh", "3j", 0.5338, 0.4662, 0], ["Rh", "3k", 0.1973, 0.8027, 0.5], ["As", "1c", "1/3", "2/3", 0], ["As", "3k", 0.8101, 0.1899, 0.5]]}}, "values": {"formation_energy_eV_per_atom": -0.754, "energy_above_hull_meV_per_atom": 6, "cohesive_energy_eV_per_atom": 5.14, "band_gap_eV": 0.0, "states_at_fermi_level_per_eV_per_atom": 0.49, "unenhanced_sommerfeld_coefficient_mJ_per_K2_per_mol_of_atoms": 1.15, "density_g_per_cm3": 9.77, "volume_Å3_per_atom": 15.54, "magnetic_order": "none", "dimensions_of_bonding": 3, "is_polar": false, "nearest_neighbours_Å": {"Rh–As": 2.41, "Y–As": 3.03}, "neighbours": {"Y": "6 As at 3.03 Å and 6 Rh at 3.11 Å [YAs₆ trigonal prism]", "Rh1": "5 As (1 at 2.49 and 4 at 2.58 Å) and 6 Rh (2 at 2.88 and 4 at 2.91 Å)", "Rh2": "4 As (2 at 2.41 and 2 at 2.55 Å), 6 Rh (4 at 2.91 and 2 at 2.94 Å) and 2 Y at 3.11 Å [RhAs₄ tetrahedron, angles 97 to 116°]", "As1": "9 Rh (3 at 2.49 and 6 at 2.55 Å)", "As2": "6 Rh (2 at 2.41 and 4 at 2.58 Å) and 2 Y at 3.03 Å"}, "shortest_distances_of_other_pairs_Å": {"Y–Y": 3.81}, "lowest_mixture_of_other_formulas": [{"formula": "Rh2As", "space_group": "Fm-3m", "share_of_atoms": 0.818, "formation_energy_eV_per_atom": -0.525, "structure_is_from": "the Materials Project"}, {"formula": "YAs", "space_group": "Fm-3m", "share_of_atoms": 0.182, "formation_energy_eV_per_atom": -1.816, "structure_is_from": "the Materials Project"}], "energy_above_that_mixture_meV_per_atom": 6}, "notes_on_the_results": {"notes": ["Through its 6 As, Y shares faces with 2 Y, edges with 12 Rh, and corners with 12 Rh. Through its 5 As, Rh1 shares edges with 2 Y and 8 Rh, and corners with 4 Y and 12 Rh (Rh–As–Rh 120 to 136°). Through its 4 As, Rh2 shares edges with 2 Y and 6 Rh, and corners with 14 Rh (Rh–As–Rh 97 to 141°).", "The relaxed crystal is itself among the listed phases, one from Alexandria.", "No lower state came from starting with parallel spins."]}, "run_times": {"relaxation_and_ground_state": ["r²SCAN single point, 5 runs (11 atoms): from 10 s (225 k-points, spin-polarised, light settings) to 37 s (637 k-points) on 4 vCPUs, summing to 86 s.", "r²SCAN relaxation (11 atoms, 270 k-points, 5 steps): 34 s on 4 vCPUs (Intel Xeon 6975P-C).", "r²SCAN single point with band energies (11 atoms, 360 k-points, bands at 128 k-points): 30 s on 4 vCPUs (Intel Xeon 6975P-C).", "Together these used 10 vCPU-minutes."]}}